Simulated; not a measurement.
{"formula": "SrCdBiH", "space_group": "P4/nmm", "property": "refractive index and optical absorption", "method": {"name": "r²SCAN with spin–orbit coupling, by independent particles, with the shift that would give HSE06's gap without the coupling, and without excitons, local fields or phonons", "program": "dft", "known_error": "In our tests it missed 15 measured gaps of compounds of Tl, Pb or Bi by 0.4 eV on average, mostly too low, and eight refractive indices were 4% too high."}, "notes": ["Each transition is smeared by 0.1 eV, which limits how well an onset is placed.", "The remaining notes are on the crystal's structure and ground state.", "The ground state's two gaps alone don't show whether spin–orbit coupling has inverted the bands.", "Without spin–orbit coupling, the gap in r²SCAN of a compound of Pb, Bi or Po can be far wider than the real one, as it is in PbTe and Bi₂Te₃.", "With spin–orbit coupling a gap in r²SCAN is usually too narrow, unless the bands are inverted, so it needn't be nearer the real one than the gap without."], "caution": "Some of these results are doubtful; see the notes after them.", "structure": {"origin_choice": 2, "cell": {"a": 4.575, "c": 9.288}, "sites": [["Sr", "2c", 0.25, 0.25, 0.3734], ["Cd", "2a", 0.75, 0.25, 0], ["Bi", "2c", 0.25, 0.25, 0.7904], ["H", "2b", 0.75, 0.25, 0.5]], "relaxed_in": "r²SCAN", "starting_structure": "a calculated one, made by putting other elements into a structure from the Materials Project or the Crystallography Open Database and relaxing it with the learned potential PET-OMat"}, "values": {"refractive_index_at_long_wavelengths": 3.59, "electronic_permittivity": 12.9, "refractive_index_at_589_nm": 4.18, "refractive_index_at_589_nm_by_polarisation": {"across c": 4.13, "along c": 4.28}, "birefringence_at_long_wavelengths": 0.039, "birefringence_at_589_nm": 0.148, "abbe_number": null, "onset_of_direct_absorption_at_1_per_μm_eV": 0.94, "onset_above_band_gap_eV": 0.58, "onset_of_direct_absorption_at_10_per_μm_eV": 1.63, "direct_absorption_at_589_nm_per_μm": 28, "efficiency_of_an_ideal_solar_cell_0.5_μm_thick_by_direct_absorption_percent": 5.7}, "ground_state": {"method": "r²SCAN", "program": "dft", "energy_above_hull_meV_per_atom": 0, "magnetic_order": "none"}, "notes_on_the_results": {"notes": ["Every transition is moved up by 0.26 eV, which without the coupling would make the least direct gap 1.02 eV, as in HSE06. The coupling narrows r²SCAN's least direct gap by 0.57 eV, to 0.19 eV, which the shift makes 0.44 eV. It narrows r²SCAN's band gap by 0.57 eV, and the same change turns the 0.93 eV in HSE06 into 0.36 eV.", "Direct absorption that is under 1 per μm, but can still matter in a thick piece, begins at the least direct gap of 0.44 eV.", "The polarisations' onsets lie close together: their spread, from where one reaches 1 per μm to where all do, is 0.06 eV.", "Up to 7 eV, the mean ε₂, smoothed by 0.1 eV, has peaks of 19 at 3.4 eV and 18 at 4.0 eV.", "Light of 589 nm lies above the direct gap, so the index there is the real part of a complex one, which we haven't tested and which can change fast with the wavelength. The mean index doesn't rise from 656 nm to 486, where it is 4.30 and 4.17, so it has no Abbe number.", "Sunlight (AM1.5G) offers 67.5 mA/cm² above the band gap of 0.36 eV, of which a film 500 nm thick on a mirror, with no reflection at its front, absorbs 52.7 by direct transitions. With only the radiative loss of a perfect absorber with that gap, a film's efficiency would be 5.7%. That is as uncertain as the absorption near the edge.", "Without the coupling, by the same functional and shift, absorption would reach 1 per μm at 1.46 eV, which is 0.53 eV above its band gap of 0.93 eV; at 589 nm the absorption would be 13 per μm and the index 4.65; a film's efficiency would be 18.7%.", "The shift exceeds the unshifted direct gap with the coupling, so the strength of the absorption near the edge is uncertain."]}, "run_times": {"this_property": ["r²SCAN single point (8 atoms, 75 k-points): 6 s on 4 vCPUs (AMD EPYC).", "HSE06 single point with band energies (8 atoms, 72 k-points, bands at 2 k-points): 13 s on 16 vCPUs (Intel Xeon).", "r²SCAN+SOC single point with band energies (8 atoms, 72 k-points, with a search for the band edges over many further k-points): 6 s on 16 vCPUs (Intel Xeon).", "r²SCAN+SOC ground state and band symmetries (8 atoms, 144 k-points): 16 s on 16 vCPUs (AMD EPYC).", "r²SCAN+SOC single point with independent-particle optics (8 atoms, 128 k-points, 8,192-point k-mesh for the optics, 186 bands): 7.5 min on 16 vCPUs (Intel Xeon).", "r²SCAN single point with independent-particle optics (8 atoms, 128 k-points, 8,192-point k-mesh for the optics, 93 bands): 61 s on 16 vCPUs (Intel Xeon).", "r²SCAN single point with independent-particle optics (8 atoms, 192 k-points, 48-point k-mesh for the optics, 93 bands, k·p interpolation between the k-points): 78 s on 4 vCPUs (Intel Xeon).", "Together these used 2.5 vCPU-hours."]}}